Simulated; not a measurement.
{"formula": "Pd5Au", "space_group": "C2/m", "property": "magnetocrystalline anisotropy and orbital moments", "method": {"name": "r²SCAN with spin–orbit coupling, in the projected form, by second variation, summed by tetrahedra, without the spins' canting", "program": "dft", "known_error": "On 20 ferromagnetic metals in our tests, given their measured structures and orders, it had the measured easy direction for 16 and the anisotropy constant within a factor of two for 10, but another order can reverse its sign. r²SCAN has no unique form for spins that can tilt. On 60 random magnets with small cells, in the DFT code but with smearing, older PAW data and coarser k-meshes, the spin–orbit part in its multicollinear form, which we trust less, differed from the projected form's by a median of 21%, and had the other sign for 6."}, "notes": ["With so heavy an element, second variation can be a third off a self-consistent result.", "The anisotropy is for 0 K, and includes the dipolar energy. We haven't tested the orbital moments against measurements.", "An element's sites are numbered as they come in the structure."], "caution": "Some of these results are doubtful; see the notes after them.", "values": {"anisotropy_constant_MJ_per_m3": 0.11, "anisotropy_energy_meV_per_magnetic_atom": 0.013, "easy_axis": "b", "hard_axis": "[0.09 0 1]", "direction_is_clear_of_the_k_point_error": false, "spin_magnetisation_T": 0.22, "orbital_moments_μB": {"spins along b": {"Pd1": 0.042, "Pd2": 0.044, "Pd3": 0.046, "Au": 0.03}, "spins along [401]": {"Pd1": 0.045, "Pd2": 0.042, "Pd3": 0.044, "Au": 0.031}}}, "structure": {"cell": {"a": 4.832, "b": 8.381, "c": 4.83, "beta": 109.33}, "sites": [["Pd", "2a", 0, 0, 0], ["Pd", "4g", 0, 0.3318, 0], ["Pd", "4h", 0, 0.1664, 0.5], ["Au", "2d", 0, 0.5, 0.5]], "relaxed_in": "r²SCAN", "starting_structure": "a calculated one from the Alexandria database"}, "ground_state": {"method": "r²SCAN", "program": "dft", "energy_above_hull_meV_per_atom": 7, "magnetic_order": "ferromagnetic"}, "notes_on_the_results": {"notes": ["Spin–orbit coupling is added to the collinear state by second variation. In r²SCAN the spin moments within atomic spheres are Pd1 0.38, Pd2 0.37, Pd3 0.32, Au 0.06 μB.", "The easiest direction comes out as b. Spins along [401] cost 0.0128 meV per magnetic atom more, and along [0.09 0 1], the hardest, 0.0438. The barrier between the first two is K = 0.111 MJ/m³, to within about 0.060 from the k-points and how they are summed. K is too near its error, so which direction is easier isn't settled.", "In meV per magnetic atom, the energy along [401] less that along b is made of +0.0152 from spin–orbit coupling in second variation with smearing, −0.0023 from removing the smearing and +0.0000 from the dipolar fields between the atoms (without a sample's shape). Half the change in each element's spin–orbit energy is Pd −0.0026, Au +0.0130. That splits what two elements cause together equally between them, and would add up to the first part if second order were exact.", "Orbital moments are means over a site's atoms, projected on orthogonalised (Löwdin) atomic orbitals, in second variation, and positive where parallel to the atom's spin.", "The anisotropy field 2|K|/M would be 1.27 T and the hardness 1.69, but no field, magnetic hardness or energy product is given as a value, since K's sign isn't settled.", "The dipolar part is summed over the spin density of the run without spin–orbit coupling. It leaves out each atom's field on itself, taking an atom to be all the points that lie nearest to it.", "In its projected form, r²SCAN sees the spin density only along the direction that is being tested, so a tilt of the spins away from that direction has no exchange field. Symmetry lets the spins cant when they lie along some of these directions. The projected form leaves out the energy of that canting, which can exceed the whole anisotropy, and reverse its sign.", "The finest k-mesh has 13,824 points. The directions' energies are summed on it by tetrahedra, which have no smearing but converge more slowly with the k-mesh. The density, the spin and orbital moments and the elements' shares have a Gaussian smearing of 0.1 eV. The PAW data and the cutoff, of 462 eV, are the defaults of the DFT code.", "The remaining notes are on the crystal's structure and ground state.", "DFT often gives a metal weak moments that the real one lacks, so this one's may not be real."]}, "run_times": {"this_property": ["r²SCAN single point (6 atoms, 8×8×8 k-mesh, spin-polarised): 24 s on 4 vCPUs (Intel Xeon).", "NumPy and SciPy, dipolar sum over the spin density: 3 s on 4 vCPUs (Intel Xeon).", "r²SCAN single point with force-theorem magnetic anisotropy, continued from the converged state, 2 runs (6 atoms, 8×8×8 k-mesh, spin-polarised): 4.8 min (16×16×16 k-mesh for the non-self-consistent bands) and 11 min (24×24×24 k-mesh for the non-self-consistent bands) on 4 vCPUs (Intel Xeon).", "Together these used 63 vCPU-minutes."]}}